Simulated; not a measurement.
{"formula": "BaMgFeF7", "space_group": "P2_1/c", "property": "effective masses", "method": {"name": "r²SCAN+U without spin–orbit coupling or phonons, as the bare bands' conductivity masses, averaged over each edge's carriers at 300 K", "program": "The DFT code and BoltzTraP2 26.3.1"}, "notes": ["A carrier's mass is the harmonic mean over directions.", "The distance to the next band is the least at one k-point, among the states within 0.1 eV of the edge.", "The moments are held in their order, which a real crystal may have lost at 300 K. Another order, even of nearly the same energy, can halve or double a heavy mass.", "Values are capped at 50 mₑ. A heavier mass is only rough, and the interpolation's noise can make it far too light.", "These masses can depend strongly on the U, and with the same U two codes differed by a quarter in one of our tests. Real carriers in such a crystal may hop as small polarons, which are left out.", "Coordinates of k are in the reciprocal axes of the conventional cell.", "The remaining notes are on the crystal's structure and ground state.", "In our tests on five chlorides and bromides, the gap in r²SCAN with a U was up to 1.5 eV too narrow. We have tested no fluoride, whose gap may be several eV too narrow.", "r²SCAN+U can choose the wrong magnetic order, or give one to a crystal that really has none."], "caution": "Some of these results are doubtful; see the notes after them.", "structure": {"cell": {"a": 5.545, "b": 9.861, "c": 9.566, "beta": 92.94}, "sites": [["Ba", "4e", 0.2369, 0.1791, 0.0009], ["Mg", "4e", 0.1982, 0.6063, 0.8098], ["Fe", "4e", 0.3051, 0.6093, 0.187], ["F", "4e", 0.0288, 0.7151, 0.2488], ["F", "4e", 0.1134, 0.5405, 0.6275], ["F", "4e", 0.1254, 0.0491, 0.6299], ["F", "4e", 0.2462, 0.6898, 0.0002], ["F", "4e", 0.3831, 0.053, 0.3739], ["F", "4e", 0.3871, 0.5426, 0.3679], ["F", "4e", 0.4762, 0.7193, 0.7475]], "relaxed_in": "r²SCAN+U (U = 2.5 eV on Fe)", "starting_structure": "a calculated one from the Materials Project"}, "values": {"electron_mass_mₑ": "over 50", "electron_masses_by_direction_mₑ": {"at 7° from a": "over 50", "at 7° from the normal to the ab plane": "over 50", "along b": "over 50"}, "electron_density_of_states_mass_mₑ": 43, "effective_density_of_conduction_states_at_300_K_per_cm3": 7e+21, "conduction_bottom_at": "zone-boundary point k = (0, 0.5, 0)", "distance_to_the_next_conduction_band_of_its_spin_eV": 0.0, "hole_mass_mₑ": "over 50", "hole_masses_by_direction_mₑ": {"at 8° from [10−1]": 30, "at 22° from the normal to the bc plane": "over 50", "along b": "over 50"}, "hole_density_of_states_mass_mₑ": 25, "effective_density_of_valence_states_at_300_K_per_cm3": 3.1e+21, "valence_top_at": "Γ", "distance_to_the_next_valence_band_of_its_spin_eV": 0.0}, "ground_state": {"method": "r²SCAN+U", "program": "dft", "energy_above_hull_meV_per_atom": 3, "magnetic_order": "antiferromagnetic", "kind_of_order_is_decided_in_this_method": false}, "notes_on_the_results": {"notes": ["The conduction band comes within 0.02 eV of its bottom at Γ too.", "Electrons, whose edge lies at the zone-boundary point k = (0, 0.5, 0): 360 mₑ at 7° from a, 1100 at 7° from the normal to the ab plane and 9500 along b, with a harmonic mean of 780. Their band comes within 0.02 eV of that edge at Γ, where the gap counts as direct. Their density-of-states mass, with all bands and valleys, is 42.8 mₑ. At the edge's own wavevector, the next band of its spin lies 0.01 eV higher. Among the states within 0.1 eV of the edge, that vertical distance falls to zero.", "Holes, whose edge lies at Γ: 30.4 mₑ at 8° from [10−1], 340 at 22° from the normal to the bc plane and 370 along b, with a harmonic mean of 78. Their density-of-states mass, with all bands and valleys, is 24.7 mₑ. At the edge's own wavevector, the next band of its spin lies 0.03 eV lower. Among the states within 0.1 eV of the edge, that vertical distance falls to zero.", "The remaining notes are on the crystal's structure and ground state.", "The magnetic order is undecided, since the lowest states are too close to rank with confidence.", "The gap depends on the order: in r²SCAN+U and on the same k-points, another state, with a net moment of 2.5 μB per formula unit, has a gap that is 0.07 eV narrower."], "on_the_method": {"known_error": "We have no test on magnets or on bands as narrow as its electrons' and holes', whose masses depend strongly on the functional and the U, and whose real carriers often hop as small polarons."}}, "run_times": {"this_property": ["r²SCAN+U single point with band energies, 7 runs (40 atoms, 84 k-points, spin-polarised): from 62 s (bands at 1 k-point) to 5.0 min (bands at 160 k-points) on 16 vCPUs (AMD EPYC), summing to 22 min.", "BoltzTraP2, band interpolation and Boltzmann transport (40 atoms, 32 bands, 58 irreducible k-points): 6 s on 4 vCPUs (AMD EPYC).", "Together these used 6.0 vCPU-hours."]}}